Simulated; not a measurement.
{"formula": "KBaVF6", "space_group": "P3m1", "property": "band gap", "method": {"name": "HSE06, without phonons or spin–orbit coupling", "program": "dft", "known_error": "In our tests on 44 magnetic insulators of 3d metals, HSE06 missed the measured gap, mostly an edge of absorption, by 0.7 eV on average, and was usually too wide."}, "notes": ["The least direct gap is taken within one spin.", "Excitations within a partly filled d shell can absorb light far below this gap.", "The remaining notes are on the crystal's structure and ground state.", "r²SCAN+U can choose the wrong magnetic order, or give one to a crystal that really has none."], "caution": "The crystal's structure or ground state is in some doubt; see the notes after the results.", "structure": {"cell": {"a": 5.725, "c": 4.534}, "sites": [["K", "1a", 0, 0, 0], ["Ba", "1b", "1/3", "2/3", 0.4419], ["V", "1c", "2/3", "1/3", 0.7357], ["F", "3d", 0.4985, 0.5015, 0.9564], ["F", "3d", 0.8291, 0.1709, 0.4962]], "relaxed_in": "r²SCAN+U (U = 1 eV on V)", "starting_structure": "a calculated one from the Alexandria database"}, "values": {"band_gap_eV": 3.64, "gap_type": "indirect", "valence_top_at": "M", "conduction_bottom_at": "Γ", "least_direct_gap_eV": 3.68, "least_direct_gap_at": "M", "sizes_of_the_largest_moments_within_atomic_spheres_μB": {"V": 1.54}}, "ground_state": {"method": "r²SCAN+U", "program": "dft", "energy_above_hull_meV_per_atom": 0, "band_gap_eV": 1.85, "magnetic_order": "ferromagnetic", "kind_of_order_is_decided_in_this_method": false}, "notes_on_the_results": {"notes": ["Both edges belong to the majority spin.", "The remaining notes are on the crystal's structure and ground state.", "The magnetic order is undecided, since the lowest states are too close to rank with confidence."]}, "run_times": {"this_property": ["HSE06 single point with band energies (9 atoms, 80 k-points, bands at 4 k-points, spin-polarised): 28 s on 16 vCPUs (AMD EPYC)."]}}